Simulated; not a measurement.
{"formula": "Ca4MgGa2", "space_group": "R-3m", "property": "optical response and colour of a metal", "method": {"name": "r²SCAN", "program": "dft", "known_error": "In our tests on 21 metals, its reflectance near 633 nm missed the measured one by 4 percentage points in the median, but by 19 to 28 in copper, TiN and AuAl₂, and in an earlier test by 38 in VN."}, "notes": ["The spectrum is that of independent particles, without local fields or spin–orbit coupling. The free electrons' damping isn't calculated, but taken as 0.1 eV. The transitions between bands are smeared by 0.1 eV, and their lifetimes, which would smooth peaks and dips, are left out.", "A reflectance is a flat surface's at normal incidence, and the colour is that of its mirror reflection in daylight. They and ε are means over polarisations. The film is free-standing and has that mean ε, and the sunlight is AM1.5G. The sphere is far smaller than the wavelength, and a value for a range is a mean over photon energy. The dip is the lowest clear local minimum from 390 to 750 nm, and its place is only rough.", "The lowest plasmon is taken as the first energy at which ε₁ rises through zero with an ε₂ under 2, or under 5 if that zero is sharp. The strongest peak of energy loss can lie far higher. Over 8 eV ε₁ often grazes zero, so the plasmon can be many eV wide, and another zero could have counted. Its energy hasn't been tested against measurement."], "structure": {"cell": {"a": 5.225, "c": 25.456}, "sites": [["Ca", "6c", 0, 0, 0.1294], ["Ca", "6c", 0, 0, 0.3819], ["Mg", "3a", 0, 0, 0], ["Ga", "6c", 0, 0, 0.2563]], "relaxed_in": "r²SCAN", "starting_structure": "a calculated one from the Alexandria database"}, "values": {"unscreened_plasma_energy_of_free_electrons_eV": 1.94, "least_unscreened_plasma_energy_over_polarisations_eV": 1.84, "polarisation_of_plasmon_and_onset": "none, as they are those of the mean ε", "lowest_plasmon_eV": 10.65, "interband_onset_eV": null, "reflectance_percent": {"450 nm": 58, "550 nm": 45, "633 nm": 49, "650 nm": 52}, "permittivity_at_633_nm": {"ε1": -1.8, "ε2": 13}, "dip_in_reflectance": {"wavelength_nm": 580, "reflectance_percent": 43}, "interband_ε2": {"0.5 eV": 44, "0.75 eV": 34, "1 eV": 32, "1.25 eV": 16, "1.5 eV": 15, "2 eV": 12, "3 eV": 8.5, "5 eV": 3.1}, "plasmonic_quality_−ε1/ε2_at_633_nm": 0.14, "colour_CIELAB": {"L*": 74, "a*": 4, "b*": -10, "C*": 11}, "sunlight_absorbed_by_an_opaque_piece_percent": 47, "daylight_through_a_10_nm_film_percent": 32, "width_of_hyperbolic_range_eV": 0.0, "absorption_of_a_small_sphere_in_water_um2_per_um3": {"400 to 700 nm": 20, "700 to 1350 nm": 7.3}, "mean_interband_ε2_from_800_to_2500_nm": 27}, "ground_state": {"method": "r²SCAN", "program": "dft", "energy_above_hull_meV_per_atom": 50, "magnetic_order": "none"}, "notes_on_the_results": {"notes": ["The free electrons' plasma energy is 1.94 eV (2.0 across c and 1.8 along c). The mean ε₁ first rises through zero at 0.50 eV, but with an ε₂ of 47 that is too damped to count as a plasmon. The lowest zero that is sharp, or has little loss, is the plasmon at 10.65 eV.", "Up to 8 eV, the mean ε₂ of the transitions between bands has a local peak of 16 at 2.5 eV. It is already over 1 at 0.3 eV, the lowest energy that is looked at, so no onset is given. A clear window, in which it stays under 1 just above the plasmon, is looked for only where the plasmon lies under 5 eV.", "At 633 nm, depending on the polarisation, it reflects 51% across c and 45% along c, a contrast of 7 points by the unrounded values.", "The absorption of a small sphere of it in water has no strong, clear peak between 0.5 and 5 eV, but rises to 151 μm² per μm³ by 5 eV. The sphere's plasmon needs ε₁ near −3.5 and a small ε₂.", "From 0.32 eV to 0.56 eV, ε₁ is negative for one polarisation and positive for another, and that is the widest of several such stretches. But to count as hyperbolic it has to be larger in size than ε₂ in both, and no such range is 0.05 eV wide. Within that stretch it comes nearest at 0.44 eV, where ε is −4.8 + 51i across c and 5.2 + 54i along c."]}, "run_times": {"this_property": ["r²SCAN single point with independent-particle optics (7 atoms, 338 k-points, 169-point k-mesh for the optics, 114 bands, k·p interpolation between the k-points): 67 s on 4 vCPUs (AMD EPYC)."]}}